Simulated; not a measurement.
{"formula": "AgCuCdSiS4", "space_group": "I-4", "property": "point defect", "of": {"defect": "In on Cd's site"}, "method": {"name": "HSE06 supercell at one k-point, with the atoms held where r²SCAN left them after a search in PBEsol, and corrected for its size", "program": "VASP 6.6.1, with our DFT code for the band gap and the permittivities, and pydefect 0.10.1 for the correction", "known_error": "Twenty donors' levels were 0.13 eV from measured ones on average, but the eight deeper than 0.1 eV were 0.3 off and the worst 1.2."}, "notes": ["Charges from +1 to −1 were calculated, in a supercell of 48 atoms whose images lie 10.3 Å apart. There, at one mean-value k-point, away from Γ, VASP relaxed ten defect structures with PBEsol, and then, with r²SCAN, the best at each charge that the defect held. A relaxation stops, often at its first step in the second functional, once it is predicted to gain under 4 meV more in the first or 8 meV in the second, and that gain is counted. One that runs out of steps may have up to 50 meV left. The size correction (after Kumagai and Oba) uses a static permittivity of 8.5 to 9.9 by axis.", "Only the nearest neighbours are listed, so longer bonds may be left out.", "The remaining notes are on the crystal's structure and ground state.", "r²SCAN puts Cu's and Ag's filled d levels too high, so such a compound's gap is typically 0.6 to 1.1 eV too narrow, and can close."], "caution": "Some of these results are doubtful; see the notes after them.", "values": {"host_band_gap_eV": 2.12, "stable_charges": [1, 0, -1], "transition_levels": [{"charges": "+1/0", "above_valence_band_eV": 1.6, "below_conduction_band_eV": 0.52}, {"charges": "0/-1", "above_valence_band_eV": 1.67, "below_conduction_band_eV": 0.45}]}, "structure": {"cell": {"a": 5.555, "c": 10.663}, "sites": [["Ag", "2a", 0, 0, 0], ["Cu", "2b", 0, 0, 0.5], ["Cd", "2c", 0, 0.5, 0.25], ["Si", "2d", 0, 0.5, 0.75], ["S", "8g", 0.1992, 0.2644, 0.6291]], "relaxed_in": "r²SCAN", "starting_structure": "a calculated one from the Open Quantum Materials Database"}, "ground_state": {"method": "r²SCAN", "program": "our DFT code", "energy_above_hull_meV_per_atom": 11, "magnetic_order": "none"}, "notes_on_the_results": {"notes": ["VASP then ran HSE06 on four of the defect's structures and on the perfect cell, with the atoms held. Those are the states that were stable in r²SCAN or might become so, and the hybrid hasn't tested any other charge. The valence-band top is the perfect cell's highest level, moved by r²SCAN's step from its k-point to the true top, and the gap of 2.1 eV is HSE06's by our DFT code.", "As the Fermi level rises through the gap, the defect's charge goes from +1 to 0, then −1. (+1/0) lies 1.60 eV above the valence-band top and 0.52 eV below the conduction-band bottom. (0/−1) lies 1.67 eV above the valence-band top and 0.45 eV below the conduction-band bottom.", "Counting from the valence-band top, the study from r²SCAN's energies, in the same gap, has (+1/0) at 1.42 eV; (0/−1) unsettled at 1.89 eV. That study's energy at a charge of 0 isn't plain r²SCAN's, whose self-interaction tends to spread a carrier. The trapped electron's energy is taken from its orbital, as calculated in the same structure without that carrier. Not all of that study's levels are settled.", "At a charge of +1, it has 4 S at 2.51 Å, where Cd had 4 S at 2.57 Å. At a charge of 0, with one unpaired electron and 43% of the atoms' spin on one In, it has 4 S at 2.69 Å, where Cd had 4 S at 2.57 Å. At a charge of −1, it has 4 S at 2.87 to 2.93 Å, 1 Ag at 3.41 Å and 1 Cu at 3.47 Å, where Cd had 4 S at 2.57 Å, and lies 0.5 Å off the site.", "With self-interaction taken out, the study in r²SCAN traps an electron 0.70 eV from the conduction-band bottom, at a charge of 0. Methods can differ by half an eV or more on such a carrier, even on one structure.", "The charge 0 is stable by only 0.03 eV, which is within this method's error, so it may not be stable at all."]}, "run_times": {"this_property": ["Our DFT code, r²SCAN single point (8 atoms, 4×4×4 k-mesh): 8 s on 4 vCPUs (AMD EPYC).", "Our DFT code, HSE06 single point with band energies (8 atoms, 5×5×5 k-mesh, bands at 1 k-point): 57 s on 16 vCPUs (AMD EPYC).", "Our DFT code, r²SCAN single point with band energies (8 atoms, 128 k-points, bands at 4 k-points): 10 s on 4 vCPUs (AMD EPYC).", "Our DFT code, r²SCAN DFPT Γ-point phonons, permittivity and Born charges with their ground state (8 atoms, 128 k-points, further k-points of its own for the field's response): 43 s on 16 vCPUs (AMD EPYC).", "pydefect, finite-size charge corrections, 17 runs: 2 to 3 s each on 4 vCPUs (AMD EPYC), summing to 45 s.", "Its runs, timed or not, include those on the perfect crystal, and the semilocal search for the defect's structures."]}}